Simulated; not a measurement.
{"material": "amorphous Ho₀.₉Ti₀.₁O₁.₅₅ on Ge", "family": "amorphous insulators on silicon, germanium and other cubic channels", "design": {"channel": "Ge", "host": "Ho", "guest": "Ti", "share": 0.1, "nitrogen": 0}, "what": "one cell of amorphous Ho₀.₉Ti₀.₁O₁.₅₅", "formula": "Ho36Ti4O62", "method": "Quenched from the melt with the learned potential PET-MAD, which also gave the vibrations, and relaxed with its cell in r²SCAN (our DFT code). The gap with vibrations is from one snapshot, so its difference from the gap at rest is noisy. A gap is at Γ. It passes over one filled level for every 20 anions, and up to as many empty ones that are spread over fewer than ten atoms. The optical permittivity is from r²SCAN in VASP.", "check_against_measurements": {"summary": "This method failed its check, against internal photoemission from one group on 12 channels and photoemission from seven groups on silicon. Between channels, a change in the insulator's conduction edge over the channel's valence edge was 0.68 eV off (root mean square), where 0.5 was allowed and predicting no change gives 0.70. A change of insulator was 0.69 eV off for electrons, against 0.64, and 0.87 for holes, against 0.92. Without silica, both were about twice as far off as predicting no change. Against internal photoemission, the conduction edges of insulators other than silica lay 0.5 eV too low on silicon, on average, and 0.5 eV too high on germanium. Barriers for holes were 0.7 eV too high on average, and Al₂O₃'s and HfO₂'s on silicon 0.9 to 2.3 eV too high. Nine of the alloy channels weren't compared, SiGe among them. The channel's gap, which the barrier for electrons subtracts, is unchecked, as are the density, the permittivity and the bonds.", "properties": {}}, "known_limit": "Where our DFT code holds a lanthanide's 4f shell in the core, it uses pslibrary's PAW files with an added f projector. That projector was set by agreement with VASP, so a repeat in VASP isn't wholly independent.", "caveats": ["The learned potential treated Ho as Y. DFT has Ho with its 4f shell in the core, so the edges leave out any 4f levels.", "By our own rule, a cell is partly crystallised if its cations' strongest Bragg peak is over half a perfect crystal's. Glassy ones have 0.15 to 0.4 of it, and some lie between.", "The hybrid's gaps of these glasses can miss those of real films by about 2 eV either way. Silica's is 9.9 eV against a measured 8.9 (Afanas'ev and Stesmans, 2000)."], "quench_ps": 13.8, "partly_crystallised": false, "density_g_cm3": 8.106, "optical_permittivity_zz": 3.894, "gap_ev": {"r2scan": 3.973, "hse06": 5.144, "dielectric_dependent_pbe0": 5.95, "dielectric_dependent_pbe0_with_vibrations": 5.777}, "cations": {"Ho": {"anions_around": 6.417, "median_bond_angstrom": 2.285}, "Ti": {"anions_around": 5.25, "median_bond_angstrom": 1.917}}, "largest_force_left_ev_angstrom": 0.031, "structure_from_learned_potential": {"lattice_angstrom": [[11.478, 0.0, 0.0], [0.0, 11.478, 0.0], [0.0, 0.0, 11.478]], "sites_fractional": [["O", 0.8141, 0.3894, 0.452], ["Ho", 0.1229, 0.5589, 0.5863], ["Ho", 0.9807, 0.6448, 0.8558], ["O", 0.9214, 0.8082, 0.6436], ["Ho", 0.1887, 0.3223, 0.3441], ["O", 0.6847, 0.4911, 0.8178], ["O", 0.3241, 0.3554, 0.4831], ["Ho", 0.7519, 0.4438, 0.9867], ["O", 0.9243, 0.0239, 0.8442], ["O", 0.1375, 0.6673, 0.7354], ["Ho", 0.1698, 0.5167, 0.12], ["O", 0.1506, 0.6016, 0.9529], ["O", 0.1714, 0.4135, 0.7185], ["O", 0.6179, 0.1276, 0.7065], ["Ho", 0.5807, 0.6453, 0.8535], ["Ho", 0.1933, 0.7665, 0.3674], ["O", 0.1276, 0.1756, 0.4705], ["O", 0.3775, 0.844, 0.4026], ["Ho", 0.939, 0.2463, 0.5019], ["O", 0.5859, 0.7492, 0.6737], ["O", 0.0648, 0.4001, 0.4793], ["Ho", 0.9442, 0.7225, 0.1381], ["O", 0.5975, 0.5699, 0.0577], ["Ti", 0.2885, 0.2733, 0.9954], ["O", 0.9009, 0.2047, 0.3047], ["O", 0.646, 0.1584, 0.4409], ["O", 0.7713, 0.8151, 0.0981], ["O", 0.7809, 0.6284, 0.5751], ["O", 0.5377, 0.3456, 0.6559], ["O", 0.1341, 0.9149, 0.4953], ["Ho", 0.4821, 0.4276, 0.1521], ["Ho", 0.2662, 0.7793, 0.8048], ["Ho", 0.5419, 0.014, 0.3262], ["O", 0.614, 0.2657, 0.8895], ["O", 0.3789, 0.1119, 0.3677], ["O", 0.3522, 0.9124, 0.6981], ["O", 0.3158, 0.8799, 0.9691], ["Ho", 0.711, 0.283, 0.3115], ["O", 0.9609, 0.0589, 0.1109], ["Ho", 0.272, 0.5033, 0.8509], ["Ti", 0.5163, 0.2393, 0.7646], ["O", 0.3958, 0.6353, 0.8187], ["O", 0.0273, 0.6506, 0.4496], ["O", 0.8636, 0.2643, 0.688], ["O", 0.4733, 0.9958, 0.1338], ["Ho", 0.2915, 0.0649, 0.1851], ["Ho", 0.9927, 0.2462, 0.1272], ["O", 0.976, 0.8121, 0.9687], ["Ho", 0.8857, 0.7745, 0.4395], ["Ho", 0.4817, 0.2434, 0.4901], ["Ho", 0.5405, 0.9364, 0.7295], ["O", 0.73, 0.8479, 0.5157], ["Ho", 0.5819, 0.164, 0.0551], ["Ho", 0.0481, 0.0358, 0.3436], ["O", 0.3094, 0.4657, 0.2554], ["Ho", 0.2196, 0.2657, 0.6151], ["O", 0.8797, 0.2883, 0.9542], ["O", 0.149, 0.1828, 0.2246], ["Ho", 0.016, 0.3238, 0.8139], ["Ho", 0.7799, 0.1539, 0.8373], ["O", 0.3542, 0.2695, 0.8492], ["O", 0.8968, 0.5686, 0.0253], ["O", 0.7199, 0.0466, 0.9918], ["O", 0.7342, 0.9358, 0.7336], ["Ho", 0.7978, 0.9852, 0.1818], ["Ho", 0.66, 0.6932, 0.205], ["O", 0.9116, 0.0541, 0.5214], ["O", 0.2271, 0.1138, 0.9948], ["Ho", 0.7254, 0.0327, 0.5602], ["O", 0.1337, 0.3351, 0.9895], ["Ho", 0.7914, 0.8802, 0.9146], ["Ho", 0.7756, 0.4529, 0.6561], ["Ti", 0.7633, 0.7612, 0.6652], ["Ho", 0.283, 0.0691, 0.8091], ["Ho", 0.4034, 0.5157, 0.4105], ["Ho", 0.0189, 0.9699, 0.6648], ["O", 0.4016, 0.2398, 0.1099], ["O", 0.657, 0.3373, 0.127], ["O", 0.3751, 0.1534, 0.6454], ["O", 0.781, 0.7124, 0.8213], ["Ho", 0.0618, 0.9802, 0.9687], ["O", 0.5332, 0.3672, 0.3461], ["O", 0.1184, 0.1643, 0.7394], ["Ho", 0.9441, 0.5045, 0.3583], ["O", 0.3363, 0.4382, 0.02], ["O", 0.8296, 0.645, 0.2859], ["O", 0.0482, 0.4092, 0.2274], ["O", 0.5304, 0.9681, 0.5294], ["Ho", 0.3222, 0.9825, 0.5143], ["O", 0.5403, 0.6298, 0.3433], ["O", 0.4695, 0.0519, 0.8893], ["O", 0.1092, 0.6664, 0.2184], ["O", 0.2714, 0.6251, 0.4862], ["Ti", 0.4606, 0.9263, 0.9894], ["O", 0.9412, 0.4896, 0.746], ["O", 0.5681, 0.8339, 0.916], ["Ho", 0.5515, 0.7774, 0.4709], ["O", 0.1821, 0.9341, 0.2527], ["O", 0.6642, 0.1148, 0.2198], ["O", 0.6389, 0.8581, 0.3018], ["O", 0.9271, 0.8877, 0.2941], ["O", 0.1466, 0.9325, 0.8034]]}, "structure_after_r2scan": {"lattice_angstrom": [[11.221, -0.149, -0.25], [-0.149, 11.456, 0.106], [-0.25, 0.106, 11.355]], "sites_fractional": [["O", 0.8127, 0.3798, 0.4625], ["Ho", 0.1412, 0.5622, 0.5662], ["Ho", 0.9796, 0.6486, 0.8467], ["O", 0.933, 0.8044, 0.6825], ["Ho", 0.1811, 0.329, 0.3405], ["O", 0.6702, 0.4884, 0.8225], ["O", 0.3249, 0.3662, 0.4858], ["Ho", 0.7634, 0.4467, 0.9843], ["O", 0.9301, 0.0367, 0.8891], ["O", 0.1376, 0.6594, 0.7206], ["Ho", 0.1554, 0.5177, 0.1054], ["O", 0.1642, 0.6194, 0.941], ["O", 0.1575, 0.4134, 0.7134], ["O", 0.6108, 0.1227, 0.7052], ["Ho", 0.5796, 0.6453, 0.858], ["Ho", 0.2119, 0.7789, 0.3349], ["O", 0.1341, 0.1742, 0.4642], ["O", 0.3876, 0.8665, 0.3807], ["Ho", 0.9448, 0.2354, 0.5039], ["O", 0.5918, 0.7574, 0.6724], ["O", 0.0671, 0.3962, 0.4806], ["Ho", 0.9384, 0.7095, 0.1423], ["O", 0.5902, 0.5743, 0.0539], ["Ti", 0.2845, 0.2783, 0.985], ["O", 0.9059, 0.2067, 0.3126], ["O", 0.6449, 0.1603, 0.4435], ["O", 0.7679, 0.8081, 0.1019], ["O", 0.7718, 0.6124, 0.5956], ["O", 0.5536, 0.3425, 0.6483], ["O", 0.1402, 0.9042, 0.4576], ["Ho", 0.4826, 0.4272, 0.144], ["Ho", 0.2566, 0.7784, 0.8111], ["Ho", 0.5404, 0.0148, 0.3292], ["O", 0.6131, 0.2594, 0.8871], ["O", 0.3791, 0.1177, 0.3683], ["O", 0.3436, 0.9155, 0.6984], ["O", 0.3225, 0.8704, 0.9765], ["Ho", 0.7124, 0.2837, 0.3122], ["O", 0.959, 0.0563, 0.1327], ["Ho", 0.2681, 0.5099, 0.8399], ["Ti", 0.5134, 0.2351, 0.7572], ["O", 0.3932, 0.6421, 0.8044], ["O", 0.0147, 0.651, 0.4503], ["O", 0.8603, 0.239, 0.6901], ["O", 0.4742, 0.0042, 0.1357], ["Ho", 0.3005, 0.0825, 0.1828], ["Ho", 0.983, 0.2474, 0.125], ["O", 0.9743, 0.8068, 0.9779], ["Ho", 0.9467, 0.823, 0.4812], ["Ho", 0.4813, 0.2487, 0.4838], ["Ho", 0.5394, 0.9343, 0.7323], ["O", 0.7523, 0.8435, 0.5219], ["Ho", 0.5842, 0.167, 0.0578], ["Ho", 0.0497, 0.0415, 0.3225], ["O", 0.3045, 0.4644, 0.2433], ["Ho", 0.2191, 0.2703, 0.6152], ["O", 0.8707, 0.2857, 0.9576], ["O", 0.1519, 0.1915, 0.2168], ["Ho", 0.0083, 0.3175, 0.8151], ["Ho", 0.7695, 0.1458, 0.846], ["O", 0.3438, 0.271, 0.8363], ["O", 0.9258, 0.5609, 0.0205], ["O", 0.7087, 0.0367, 0.0008], ["O", 0.7525, 0.9588, 0.7436], ["Ho", 0.7876, 0.9735, 0.1911], ["Ho", 0.6544, 0.6892, 0.203], ["O", 0.921, 0.0363, 0.5277], ["O", 0.2281, 0.1147, 0.9926], ["Ho", 0.7283, 0.0329, 0.5644], ["O", 0.125, 0.3338, 0.9864], ["Ho", 0.7946, 0.8779, 0.9245], ["Ho", 0.7575, 0.435, 0.6637], ["Ti", 0.766, 0.7485, 0.6673], ["Ho", 0.2761, 0.0668, 0.8092], ["Ho", 0.4044, 0.5177, 0.3973], ["Ho", 0.9883, 0.9944, 0.7203], ["O", 0.4059, 0.2445, 0.1014], ["O", 0.6609, 0.3408, 0.1244], ["O", 0.3739, 0.1542, 0.6397], ["O", 0.7756, 0.7111, 0.8326], ["Ho", 0.0789, 0.9654, 0.0131], ["O", 0.5317, 0.3691, 0.3376], ["O", 0.1105, 0.1585, 0.7287], ["Ho", 0.93, 0.5012, 0.3648], ["O", 0.332, 0.4401, 0.0097], ["O", 0.813, 0.6008, 0.2487], ["O", 0.0361, 0.4121, 0.2271], ["O", 0.536, 0.9632, 0.5332], ["Ho", 0.3203, 0.9859, 0.512], ["O", 0.5418, 0.6365, 0.3461], ["O", 0.466, 0.0508, 0.887], ["O", 0.1181, 0.6686, 0.2051], ["O", 0.28, 0.6373, 0.4616], ["Ti", 0.4679, 0.9274, 0.9926], ["O", 0.9172, 0.4754, 0.7746], ["O", 0.5703, 0.8358, 0.9131], ["Ho", 0.5633, 0.7813, 0.4676], ["O", 0.1734, 0.9425, 0.2053], ["O", 0.6689, 0.1169, 0.225], ["O", 0.6437, 0.8641, 0.3028], ["O", 0.9282, 0.8821, 0.2997], ["O", 0.1384, 0.9314, 0.825]]}, "run_times": ["r²SCAN and HSE06 on the channel's crystal in our DFT code (8 atoms): 44 s on 16 vCPUs (Intel Xeon).", "melt, quench and vibrations of the glass with PET-MAD, 6 runs (102 atoms): 1,034 to 1,215 s each on 4 vCPUs (Intel Xeon).", "r²SCAN relaxation of the glass in our DFT code, 6 runs (102 atoms): 118 to 416 s each on 16 vCPUs (AMD EPYC, Intel Xeon).", "levels of the glass in our DFT code, once with HSE06 and twice with dielectric-dependent PBE0, 6 runs (102 atoms): 356 to 651 s each on 16 vCPUs (AMD EPYC, Intel Xeon).", "melt and quench of the insulator on the channel with PET-MAD, 10 runs (224 atoms): 437 to 1,447 s each on 16 vCPUs (AMD EPYC, Intel Xeon).", "r²SCAN relaxation of the stack in our DFT code, 10 runs (224 atoms): 408 to 988 s each on 16 vCPUs (AMD EPYC, Intel Xeon)."]}